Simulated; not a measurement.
{"material": "LaIr₂ on 3C-SiC(110)", "family": "contacts to silicon carbide", "design": {"semiconductor": "3C-SiC", "face": "(110)", "contact": "LaIr2"}, "name": "LaIr₂ on 3C-SiC(110)", "semiconductor": "3C-SiC", "semiconductor_face": "(110)", "contact": "LaIr2", "contact_structure": "relaxed from COD 2310884", "contact_space_group": "Fd-3m", "spin": "none, so any magnetic order is left out", "terminating_element": null, "segregated_element": null, "method": "Periodic cells of alternating semiconductor and contact, each with two interfaces and its own orientation of the contact, which takes the strain. The learned potential PET-MAD chose each cell's endings and arrangement. Our DFT code then relaxed all but the semiconductor's middle in r²SCAN (PAW, 480 eV). A barrier joins r²SCAN's Fermi level to the bulk's HSE06 band edges through the electrostatic potential in that middle, with spin–orbit coupling in the valence edge. It and the interface energy are means of the cell's two interfaces. The interface energy is against the bulk semiconductor and the strained contact, whose strain energy is the learned potential's, at the chemical potentials given, which are in the middle of any range that is left free, and against the pure element for any added atoms. That with no reservoir has each cell at the potentials that favour it least, of those that the two crystals allow. A relaxation has settled once its forces are under 0.12 eV/Å and the next step promises under 0.03 eV, or once they are under 0.35 eV/Å and two steps have gained under 0.03 eV.", "check_against_measurements": {"summary": "This method failed its comparison with measurements on such contacts. Against 8 published barriers of cleanly laid or reacted contacts on bare 6H-SiC, it was 0.39 eV off (root mean square), and 0.18 eV too high on average. Seven more, on oxygen-covered 3C-SiC, were 0.71 eV too low. Over all 15, the difference between two contacts was 0.51 eV off, which is worse than the 0.41 eV of predicting none, and had the right sign in only 12 of 23 pairs that differ by 0.2 eV or more. Most compounds, and interface energies, are unchecked. The calculated gaps are 0.11 to 0.14 eV under the measured ones in Hara's thesis (Kyoto University). So these values are this method's, and aren't known to be a real contact's.", "properties": {}}, "notes": ["with one cell, the barrier is that of the arrangement found, and another search could give a different one", "every interface is clean and at 0 K; the search lets the outer 3 to 4 Å of each crystal mix, which for a reactive metal can take up most or all of the contact, as that may be only 11 Å thick", "the search is short and can miss the lowest arrangement, and the barriers have no image lowering or band bending", "the k-mesh is shifted to leave out the zone's centre, so states at a band's very edge aren't sampled; a negative barrier means that the Fermi level lies in the band, and its size is rough", "VASP supplied the band edges' small steps from the k-mesh to the true extrema, and the spin–orbit shift"], "electron_barrier_eV": 0.71, "hole_barrier_eV": 1.51, "hse06_band_gap_eV": 2.22, "interface_energy_J_per_m2": 2.01, "interface_energy_with_no_reservoir_J_per_m2": 2.39, "values_are": "means over the cells", "cells_without_a_result": 0, "barrier_standard_error_eV": 0.27, "barrier_standard_error_is": "from the 0.27 eV by which such a contact's cells usually scatter", "chemical_potentials_against_the_elements_eV": {"Si": -0.36, "C": -0.36, "La": -1.18, "Ir": -0.59}, "cells": [{"contact_face": "(110)", "contact_strains_percent": [-2.1, -2.1], "area_angstrom2": 40.2, "formula": "C43Ir18La10Si45", "electron_barrier_eV": 0.71, "hole_barrier_eV": 1.51, "interface_energy_J_per_m2": 2.01, "rough_electron_barriers_at_the_semiconductors_upper_and_lower_faces_from_the_field_in_its_middle_eV": [0.59, 0.83], "k_mesh": [6, 4, 1], "largest_force_eV_per_angstrom": 0.15, "relaxation_settled": true, "thickest_mixed_layer_angstrom": 0.0, "contact_atoms": 28, "contact_atoms_over_3.6_angstrom_from_the_semiconductors": 19, "structure_from_the_learned_potential": {"lattice_angstrom": [[3.079, 4.354, 0.0], [-6.157, 4.354, 0.0], [1.023, 1.173, 36.906]], "species": ["La", "La", "Ir", "Ir", "Ir", "Ir", "La", "La", "Ir", "Ir", "Si", "C", "C", "Si", "Si", "Si", "C", "C", "C", "Si", "Si", "C", "Si", "C", "Si", "Si", "C", "C", "C", "Si", "C", "Si", "Si", "Si", "C", "Si", "C", "Si", "C", "Si", "C", "Si", "C", "Si", "C", "Si", "C", "Si", "C", "Si", "C", "Si", "C", "Si", "C", "Si", "C", "Si", "C", "Si", "C", "Si", "C", "Si", "C", "Si", "C", "Si", "C", "Si", "C", "Si", "C", "Si", "C", "Si", "C", "Si", "C", "Si", "C", "Si", "C", "Si", "C", "Si", "C", "C", "Si", "C", "C", "Si", "Si", "Si", "C", "Si", "C", "Si", "Ir", "La", "Ir", "La", "Ir", "Ir", "Ir", "La", "Ir", "La", "Ir", "Ir", "Ir", "Ir", "La", "La", "Ir", "Ir"], "cartesian_positions_angstrom": [[0.102, 4.798, -16.405], [-2.988, 3.714, -16.353], [-6.011, 4.264, -16.232], [-4.493, 6.429, -16.177], [-0.731, 2.192, -15.002], [-2.151, 6.287, -14.985], [1.555, 4.016, -13.632], [-4.332, 4.561, -13.426], [-2.956, 2.161, -13.415], [-1.379, 4.33, -13.38], [-1.713, 6.194, -11.773], [-3.104, 7.532, -11.611], [-0.119, 3.347, -11.528], [-1.832, 2.56, -11.385], [1.41, 2.292, -11.366], [3.047, 4.315, -10.098], [-1.555, 1.124, -10.056], [-4.61, 5.34, -10.047], [-1.52, 5.488, -10.01], [-0.004, 4.407, -10.014], [-2.971, 4.274, -9.991], [-3.101, 7.625, -8.501], [-1.548, 6.558, -8.479], [0.01, 3.265, -8.487], [-4.617, 6.507, -8.475], [-1.528, 2.17, -8.47], [-3.07, 3.263, -8.423], [-1.538, 5.451, -6.94], [-4.622, 5.434, -6.931], [-0.008, -0.007, -6.941], [-1.536, 1.086, -6.93], [0.003, 4.354, -6.937], [-3.073, 4.36, -6.913], [-1.537, 6.531, -5.39], [-3.077, 3.266, -5.381], [-4.621, 6.531, -5.39], [-3.079, 7.617, -5.395], [-1.538, 2.176, -5.388], [-0.001, 3.268, -5.393], [-3.079, 4.354, -3.848], [-1.539, 5.442, -3.848], [-6.157, 4.354, -3.848], [-4.618, 5.442, -3.848], [0.0, 4.354, -3.848], [-1.539, 1.088, -3.848], [-1.539, 6.531, -2.309], [-3.079, 3.265, -2.309], [-4.618, 6.531, -2.309], [-3.079, 7.619, -2.309], [-1.539, 2.177, -2.309], [0.0, 3.265, -2.309], [-3.079, 4.354, -0.77], [-1.539, 5.442, -0.77], [-6.157, 4.354, -0.77], [-4.618, 5.442, -0.77], [0.0, 4.354, -0.77], [-1.539, 1.088, -0.77], [-1.539, 6.531, 0.77], [-3.079, 3.265, 0.77], [-4.618, 6.531, 0.77], [-3.079, 7.619, 0.77], [-1.539, 2.177, 0.77], [0.0, 3.265, 0.77], [-3.079, 4.354, 2.309], [-1.539, 5.442, 2.309], [-6.157, 4.354, 2.309], [-4.618, 5.442, 2.309], [0.0, 4.354, 2.309], [-1.539, 1.088, 2.309], [-1.539, 6.531, 3.848], [-3.079, 3.265, 3.848], [-4.618, 6.531, 3.848], [-3.079, 7.619, 3.848], [-1.539, 2.177, 3.848], [0.0, 3.265, 3.848], [-3.072, 4.356, 5.376], [-1.537, 5.446, 5.386], [-6.158, 4.351, 5.394], [-4.619, 5.44, 5.377], [-0.006, 4.349, 5.413], [-1.542, 1.082, 5.401], [1.531, 2.183, 6.904], [-3.066, 3.277, 6.903], [-1.519, 6.539, 6.923], [-3.078, 7.615, 6.933], [-1.549, 2.158, 6.957], [-0.012, 3.25, 6.97], [-4.637, 5.426, 8.419], [-3.056, 4.409, 8.412], [-1.508, 5.454, 8.46], [1.526, 5.396, 8.508], [-3.078, 8.672, 8.512], [-0.017, 4.306, 8.581], [1.55, 2.27, 9.825], [-3.091, 3.393, 9.887], [-1.411, 6.618, 9.961], [-3.024, 7.511, 10.01], [-1.792, 2.122, 10.061], [-0.044, 3.289, 10.961], [-2.95, 4.798, 12.009], [-0.299, 5.704, 12.037], [2.698, 4.594, 12.16], [0.382, 3.323, 13.574], [-1.165, 7.394, 13.723], [-4.976, 5.42, 14.826], [-1.798, 1.634, 14.966], [-3.499, 7.578, 14.953], [-1.903, 4.91, 15.167], [-4.277, 3.293, 16.445], [0.412, 3.22, 16.435], [-0.39, 5.428, 17.762], [-1.938, 3.238, 17.798], [-0.393, 0.51, 17.78], [-3.517, 5.991, 17.831], [0.382, 3.235, 19.199], [-4.282, 3.265, 19.202]]}, "structure_relaxed_in_r2scan": {"lattice_angstrom": [[3.079, 4.354, 0.0], [-6.157, 4.354, 0.0], [0.921, 1.643, 36.895]], "species": ["La", "La", "Ir", "Ir", "Ir", "Ir", "La", "La", "Ir", "Ir", "Si", "C", "C", "Si", "Si", "Si", "C", "C", "C", "Si", "Si", "C", "Si", "C", "Si", "Si", "C", "C", "C", "Si", "C", "Si", "Si", "Si", "C", "Si", "C", "Si", "C", "Si", "C", "Si", "C", "Si", "C", "Si", "C", "Si", "C", "Si", "C", "Si", "C", "Si", "C", "Si", "C", "Si", "C", "Si", "C", "Si", "C", "Si", "C", "Si", "C", "Si", "C", "Si", "C", "Si", "C", "Si", "C", "Si", "C", "Si", "C", "Si", "C", "Si", "C", "Si", "C", "Si", "C", "C", "Si", "C", "C", "Si", "Si", "Si", "C", "Si", "C", "Si", "Ir", "La", "Ir", "La", "Ir", "Ir", "Ir", "La", "Ir", "La", "Ir", "Ir", "Ir", "Ir", "La", "La", "Ir", "Ir"], "cartesian_positions_angstrom": [[0.049, 4.74, -16.424], [-3.004, 3.634, -16.4], [-6.072, 4.218, -16.31], [-4.518, 6.37, -16.266], [-0.808, 2.15, -15.052], [-2.143, 6.225, -15.022], [1.51, 3.855, -13.671], [-4.397, 4.482, -13.514], [-2.941, 2.093, -13.434], [-1.384, 4.302, -13.308], [-1.714, 6.204, -11.738], [-3.07, 7.547, -11.622], [-0.141, 3.336, -11.513], [-1.812, 2.514, -11.387], [1.415, 2.216, -11.445], [3.063, 4.314, -10.1], [-1.563, 1.11, -10.054], [-4.606, 5.361, -10.022], [-1.532, 5.488, -9.992], [-0.017, 4.399, -10.015], [-2.993, 4.292, -9.975], [-3.102, 7.627, -8.496], [-1.551, 6.561, -8.472], [0.002, 3.259, -8.485], [-4.617, 6.512, -8.474], [-1.533, 2.165, -8.467], [-3.071, 3.26, -8.416], [-1.538, 5.448, -6.935], [-4.624, 5.434, -6.928], [-0.009, -0.008, -6.94], [-1.54, 1.08, -6.929], [-0.001, 4.348, -6.938], [-3.076, 4.36, -6.908], [-1.536, 6.531, -5.391], [-3.075, 3.265, -5.377], [-4.622, 6.531, -5.391], [-3.08, 7.615, -5.391], [-1.539, 2.174, -5.391], [-0.004, 3.267, -5.389], [-3.079, 4.354, -3.848], [-1.539, 5.442, -3.848], [-6.157, 4.354, -3.848], [-4.618, 5.442, -3.848], [0.0, 4.354, -3.848], [-1.539, 1.088, -3.848], [-1.539, 6.531, -2.309], [-3.079, 3.265, -2.309], [-4.618, 6.531, -2.309], [-3.079, 7.619, -2.309], [-1.539, 2.177, -2.309], [0.0, 3.265, -2.309], [-3.079, 4.354, -0.77], [-1.539, 5.442, -0.77], [-6.157, 4.354, -0.77], [-4.618, 5.442, -0.77], [0.0, 4.354, -0.77], [-1.539, 1.088, -0.77], [-1.539, 6.531, 0.77], [-3.079, 3.265, 0.77], [-4.618, 6.531, 0.77], [-3.079, 7.619, 0.77], [-1.539, 2.177, 0.77], [0.0, 3.265, 0.77], [-3.079, 4.354, 2.309], [-1.539, 5.442, 2.309], [-6.157, 4.354, 2.309], [-4.618, 5.442, 2.309], [0.0, 4.354, 2.309], [-1.539, 1.088, 2.309], [-1.539, 6.531, 3.848], [-3.079, 3.265, 3.848], [-4.618, 6.531, 3.848], [-3.079, 7.619, 3.848], [-1.539, 2.177, 3.848], [0.0, 3.265, 3.848], [-3.074, 4.35, 5.386], [-1.539, 5.44, 5.38], [-6.163, 4.355, 5.386], [-4.617, 5.437, 5.38], [-0.003, 4.348, 5.41], [-1.545, 1.089, 5.394], [1.535, 2.178, 6.908], [-3.081, 3.262, 6.926], [-1.538, 6.526, 6.91], [-3.078, 7.614, 6.919], [-1.54, 2.169, 6.943], [-0.002, 3.255, 6.964], [-4.631, 5.421, 8.438], [-3.072, 4.371, 8.454], [-1.532, 5.424, 8.447], [1.541, 5.411, 8.478], [-3.081, 8.678, 8.488], [-0.004, 4.319, 8.572], [1.544, 2.259, 9.866], [-3.097, 3.32, 9.969], [-1.487, 6.625, 9.872], [-3.045, 7.552, 10.0], [-1.687, 2.135, 10.018], [-0.02, 3.444, 10.886], [-2.887, 4.867, 11.988], [-0.214, 5.973, 11.833], [2.752, 4.69, 12.185], [0.227, 3.83, 13.531], [-1.234, 7.69, 13.716], [-5.102, 5.829, 14.811], [-1.96, 2.009, 14.888], [-3.622, 7.997, 15.016], [-2.053, 5.291, 15.137], [-4.449, 3.719, 16.444], [0.26, 3.604, 16.387], [-0.532, 5.842, 17.724], [-2.074, 3.634, 17.774], [-0.554, 0.938, 17.75], [-3.644, 6.39, 17.792], [0.262, 3.653, 19.137], [-4.436, 3.697, 19.147]]}}], "notes_on_the_results": {"notes": ["the search could add or remove atoms at the chemical potentials given, as if from a reservoir, and the interface energy includes what that gained; had the two crystals been their only source, with pure elements left over, the same cells would give 2.39 J/m², or less if those elements reacted in turn"]}, "run_times": ["structure search with the learned potential PET-MAD (116 atoms): 400 s on 16 vCPUs (Intel Xeon).", "r²SCAN relaxation in our DFT code (116 atoms): 249 s on 16 vCPUs (AMD EPYC).", "r²SCAN single point in our DFT code (116 atoms): 262 s on 16 vCPUs (AMD EPYC)."]}